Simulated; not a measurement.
{"formula": "KAuS2", "space_group": "P4/mbm", "property": "Mössbauer parameters", "of": {"nucleus": "197Au"}, "method": {"name": "r²SCAN+rVV10", "program": "dft", "known_error": "Those of linear gold(I) were 11 to 38% too small, and those of square-planar gold(III) up to 1.9 mm/s off, most of all where the measured one is near zero."}, "notes": ["Spin–orbit coupling is left out, which can move the gradients at and beside Au. In our tests it moved some heavy elements' by next to nothing, and Bi's in Bi₂Se₃ by over half.", "The line was fitted to shifts from −1.47 to +2.45 mm/s, so one outside that range may be further off.", "The remaining notes are on the crystal's structure and ground state.", "The gap in r²SCAN+rVV10 is typically 20 to 30% too narrow, by our tests."], "structure": {"cell": {"a": 7.405, "c": 3.501}, "sites": [["K", "2a", 0, 0, 0], ["Au", "2d", 0, 0.5, 0], ["S", "4h", 0.1517, 0.6517, 0.5]], "relaxed_in": "r²SCAN+rVV10", "starting_structure": "a calculated one, made by putting other elements into a structure from the Materials Project or the Crystallography Open Database and relaxing it with the learned potential PET-OMat"}, "values": {"sites": {"Au": {"isomer_shift_mm_per_s": null, "quadrupole_splitting_mm_per_s": 2.54, "Vzz_1e21_V_per_m2": 23.2, "asymmetry": 0.45, "Vzz_axis": "at right angles to c"}}}, "ground_state": {"method": "r²SCAN+rVV10", "program": "dft", "energy_above_hull_meV_per_atom": 0, "magnetic_order": "none"}, "notes_on_the_results": {"notes": ["The parameters are for atoms at rest. Velocities are for the γ ray of 77.3 keV. The splitting has the sign of eQVzz, for the ground level's tabulated quadrupole moment Q of +547 mb (Stone, IAEA, INDC(NDS)-0833, 2021).", "At Au the isomer shift comes out as +2.52 mm/s.", "By Löwdin's projections in the DFT code, Au's d orbitals hold 9.37 electrons, and dxy + dx²−y² − (dxz + dyz)/2 − dz² is −0.46, with z along the axis of Vzz. These counts move charge from anions to cations, so they compare only between sites with like neighbours, and to about 0.03 electron. A positive imbalance makes Vzz more positive, but uneven p orbitals, which aren't counted, often outweigh it.", "The isomer shift is against a source in Pt, from the density at the nucleus by a straight line that is fitted to the measured shifts of 12 sites. It misses those by nearly a fifth of their range, so the shift isn't given as a value."]}, "run_times": {"this_property": ["r²SCAN+rVV10 single point with electric field gradients (8 atoms, 192 k-points): 18 s on 4 vCPUs (Intel Xeon).", "r²SCAN+rVV10 single point (8 atoms, 192 k-points): 16 s on 4 vCPUs (Intel Xeon).", "Together these used 2.3 vCPU-minutes."]}}